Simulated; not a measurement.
{"formula": "K4Fe3F12", "space_group": "C2/m", "property": "orbital make-up of the electronic states", "method": {"name": "r²SCAN+U (U = 2.5 eV on Fe), with Löwdin's projections of the states", "program": "our DFT code", "known_error": "In our tests on eleven compounds of Cr to Ni, VASP's U, which acts on other orbitals than our DFT code's, gave the d states 1 to 9 points more of the valence edge, in one made the lowest empty state another band's, and moved the d states' centre up by up to 0.4 eV and the anion's p down by up to 0.6 in the five where those were compared, while another choice of orbitals often changes a share by 10 to 60% of itself."}, "notes": ["Our DFT code projects the states on free atoms' orbitals, made orthogonal by Löwdin's method, and our own script averages over energy, so counts and shares are approximate.", "A shell's centre is the mean energy of the middle 80% of its filled states, over all its element's atoms, and its marks are the means around their 10% and 90% points. Its count includes its share of the bonds, so a formally empty shell has one too.", "What a shell has below the lowest energy that is counted, as in the 2s bands of N, O and F, is left out, so its count can be short.", "Energies are from the valence-band top, and states are counted down to −12 eV, or −17 for K 3p. A shell may have gaps between its marks, so its centre is a mean and needn't be a level. Weight in a distant band can pull a mark far out, and the centre too.", "The U lowers the filled states of the shell that it acts on and raises the empty ones, so these figures depend on its size.", "The shares of the highest filled and the lowest empty state are means over any states that are degenerate with them. Those within 0.3 eV can differ, since a flatter band nearby can outweigh that state.", "The rest of the states lies in shells that aren't named, such as most elements' outer s, or in no orbital, as between the atoms. Most metals' empty p shells aren't projected on, so their neighbours' counts and shares take in part of that weight.", "The remaining notes are on the crystal's structure and ground state.", "In our tests on five chlorides and bromides, the gap in r²SCAN with a U was up to 1.5 eV too narrow. We have tested no fluoride, whose gap may be several eV too narrow.", "r²SCAN+U can choose the wrong magnetic order, or give one to a crystal that really has none.", "With a U, an order of the d orbitals can distort a crystal far more than it really does."], "caution": "The crystal's structure or ground state is in some doubt; see the notes after the results.", "structure": {"cell": {"a": 9.963, "b": 5.758, "c": 9.838, "beta": 109.31}, "sites": [["K", "4i", 0.1392, 0, 0.4152], ["K", "4i", 0.2854, 0, 0.8628], ["Fe", "2a", 0, 0, 0], ["Fe", "4i", 0.42, 0, 0.2568], ["F", "4i", 0.2177, 0, 0.1217], ["F", "4i", 0.3838, 0, 0.6419], ["F", "8j", 0.0438, 0.2611, 0.8792], ["F", "8j", 0.1274, 0.2553, 0.6415]], "relaxed_in": "r²SCAN+U (U = 2.5 eV on Fe)", "starting_structure": "a measured one from the Crystallography Open Database"}, "values": {"filled_shells": {"K 3p": {"electrons_per_atom": 6.0, "centre_eV": -12.48, "lower_mark_eV": -12.6, "upper_mark_eV": -12.4}, "Fe 3d": {"electrons_per_atom": 5.7, "centre_eV": -5.92, "lower_mark_eV": -8.4, "upper_mark_eV": -1.8}, "F 2p": {"electrons_per_atom": 5.7, "centre_eV": -4.55, "lower_mark_eV": -6.5, "upper_mark_eV": -3.3}}, "shares_within_0.3_eV_of_the_valence_band_top_percent": {"Fe 3d": 92, "F 2p": 7}, "shares_within_0.3_eV_of_the_conduction_band_bottom_percent": {"Fe 3d": 91, "F 2p": 8, "the rest": 1}, "shares_of_the_highest_filled_state_percent": {"Fe 3d": 92, "F 2p": 8}, "shares_of_the_lowest_empty_state_percent": {"Fe 3d": 92, "F 2p": 7, "the rest": 1}, "other_spins_edge_below_the_valence_band_top_eV": 2.07, "other_spins_edge_above_the_conduction_band_bottom_eV": 1.97, "top_and_bottom_have_opposite_spins": true}, "ground_state": {"method": "r²SCAN+U", "program": "our DFT code", "energy_above_hull_meV_per_atom": 0, "magnetic_order": "ferrimagnetic", "kind_of_order_is_decided_in_this_method": false}, "notes_on_the_results": {"notes": ["The highest energy at which K 3p holds most of the states is −12.33 eV, and the next band begins 3.60 eV above that.", "The remaining notes are on the crystal's structure and ground state.", "The crystal's structure is within 0.1 Å of space group R-3m.", "The crystal's relaxation began in space group R-3m with 19 atoms in the primitive cell, and didn't keep that symmetry.", "The magnetic order is undecided, since the lowest states are too close to rank with confidence.", "The electrons with a U may settle in several states, and this is the lowest that a search found in this cell."]}, "run_times": {"this_property": ["Our DFT code, r²SCAN+U single point with density of states (19 atoms, 75 k-points, 726-point k-mesh for the density of states, spin-polarised): 60 s on 16 vCPUs (AMD EPYC)."]}}